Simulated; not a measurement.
{"material": "Fd-3m La₂Hf₂O₇(110) on Fm-3m Rh(110)", "what": "A dielectric film's permittivity, and the inverse capacitance of its ideal interface, calculated in r²SCAN+rVV10", "check_against_measurements": "The interface capacitance from this method failed its check against measurements, so it is only an ideal, abrupt interface's and shouldn't be taken for a real device's. On six measured capacitors it did worse than guessing, being about 60 m²/F too low for two of amorphous Al₂O₃, for which sapphire stood in, and from 7 too low to 9 too high for the others. The permittivities were far better than guessing, but also missed the bars that were set beforehand: the static one through a few crystals with soft modes, and the electronic one narrowly.", "cell": {"method": "Both lattices are from r²SCAN+rVV10 in VASP, and the electrode is strained to fit the film. This is the pair's smallest fit, whose faces needn't be those that would grow. The learned potential PET-MAD, with D3's dispersion, relaxed 32 placings and chose the endings and how the two lie. r²SCAN+rVV10 in our DFT code then relaxed the stack to 0.01 eV/Å, within any symmetry that it nearly had, and with the electrode's last 3 Å held where that potential left it. The DFT runs have no spin. It wasn't searched for unstable modes, and nothing tests whether the two would react.", "film": {"bulk_lattice_lengths_A": [10.736, 10.736, 10.736], "atoms": 132, "thickness_between_outer_atoms_A": 23.0, "plane_at_the_interface_before_relaxing": "1 La and 1 Hf and 2 O"}, "electrode": {"bulk_lattice_lengths_A": [3.795, 3.795, 3.795], "atoms": 64, "thickness_between_outer_atoms_A": 9.2, "plane_at_the_interface_before_relaxing": "8 Rh", "strain_in_the_plane": "+0.0% and +0.0%"}, "shortest_distance_across": "2.02 Å, from the electrode's Rh to the film's O"}, "definitions": "The permittivity is along the film's normal. For a film of thickness t, 1/C per area is t/(ε ε₀) plus this one interface's inverse capacitance, and a capacitor's other interface adds its own. t counts from where the film would begin if all its atoms had the density of its middle, and each Å by which that plane is moved into the film adds 11.29/ε m²/F. A negative value only means that the film acts thinner than t. The added oxide thickness is the same quantity in Å of SiO₂. The electrode's imperfect screening is included. A small part of that, the Fermi level's rise within its bands, was worked out from its levels outside the program. Here t counts from 1.96 Å above the electrode's highest atom. Our DFT code's own output counts t from the input's dielectric_boundary, midway between the two sides, and lacks that small part, so it prints another value.", "with_relaxed_ions": {"method": "r²SCAN+rVV10, on 4×3 k-points with 0.15 eV of Gaussian smearing. A charged sheet over the film draws in 3×10¹² electrons per cm², and the values come from a straight line through the potential's change in the film. The ions relax in its field, at 0 K, with the film free along its normal and in shear but clamped in its plane. Constant forces cancel those that the first relaxation left.", "program": "Our DFT code (PAW, 500 eV)", "known_error": "The permittivity was a median of 4% from measurements at room temperature, on 39 crystals, but four of the five measured above 30 came out 18 to 110% too high. The inverse capacitance failed its check, and in trials on about 40 stacks a thicker film, a tighter relaxation or an electrode's finer k-mesh moved it by up to 0.8 m²/F, but for one that then fell into another structure.", "errors_from_the_lines_bend_and_any_leak_alone": {"permittivity": 0.2, "inverse_capacitance_m2_per_F": 0.05}, "static_permittivity": 25.1, "inverse_interface_capacitance_m2_per_F": 2.9, "added_oxide_thickness_A": 1.0}, "with_frozen_ions": {"method": "r²SCAN+rVV10, on 4×3 k-points with 0.15 eV of Gaussian smearing. A charged sheet over the film draws in 3×10¹² electrons per cm², and the values come from a straight line through the potential's change in the film. The ions are frozen.", "program": "Our DFT code (PAW, 500 eV)", "known_error": "The permittivity was 5% too high on average, against 36 measured crystals. This inverse capacitance wasn't compared with measurements. A k-mesh twice as fine moved it by up to 0.3 m²/F on ten electrodes. VASP repeated it within 0.5 on five of the six stacks that had a value in both codes.", "errors_from_the_lines_bend_and_any_leak_alone": {"permittivity": 0.02, "inverse_capacitance_m2_per_F": 0.1}, "electronic_permittivity": 4.33, "inverse_interface_capacitance_m2_per_F": 3.9, "added_oxide_thickness_A": 1.3}, "bulk_crystal": {"method": "The dielectric response of the film's bulk crystal in r²SCAN+rVV10, along the film's normal, at 0 K and in a fixed cell", "program": "our DFT code", "known_error": "Against measurements, the electronic value was 5% too high on average (41 crystals). The static one was a median of 5% off (43), but up to 60% too high where a mode is soft, and over three times too high in rutile.", "pressure_at_this_lattice_GPa": 0.4, "static_permittivity": 24.9, "electronic_permittivity": 4.33}, "structure": {"about": "As relaxed above. The first 132 atoms are the film's.", "cell_in_the_plane_A": [[7.592, 0.0], [0.0, 10.736]], "symbols": "O O La Hf O O La La Hf Hf O O O O O O O O O O La La Hf Hf O O O O La La Hf Hf O O O O O O O O O O La La Hf Hf O O O O La La Hf Hf O O O O O O O O O O La La Hf Hf O O O O La La Hf Hf O O O O O O O O O O La La Hf Hf O O O O La La Hf Hf O O O O O O O O O O La La Hf Hf O O O O La La Hf Hf O O O O O O O O La Hf O O Rh Rh Rh Rh Rh Rh Rh Rh Rh Rh Rh Rh Rh Rh Rh Rh Rh Rh Rh Rh Rh Rh Rh Rh Rh Rh Rh Rh Rh Rh Rh Rh Rh Rh Rh Rh Rh Rh Rh Rh Rh Rh Rh Rh Rh Rh Rh Rh Rh Rh Rh Rh Rh Rh Rh Rh Rh Rh Rh Rh Rh Rh Rh Rh", "positions_A": "2.10 2.89 40.13; 5.49 2.89 40.13; 7.59 4.34 39.93; 3.80 4.00 39.79; 5.27 5.52 39.59; 2.32 5.52 39.59; 5.71 1.50 38.15; 1.88 1.50 38.15; 5.61 6.68 37.97; 1.98 6.68 37.97; 7.59 3.06 38.09; 3.80 0.28 38.09; 3.80 7.59 38.05; 0.00 6.23 38.32; 3.80 3.34 37.97; 0.00 10.71 38.08; 5.40 5.45 36.47; 6.06 8.21 36.66; 1.53 8.21 36.66; 2.20 5.45 36.47; 3.80 9.50 36.41; 7.59 4.01 36.02; 3.80 4.09 36.04; 7.59 9.61 36.35; 2.24 2.80 35.79; 1.57 10.83 35.80; 6.02 10.83 35.80; 5.36 2.80 35.79; 1.87 6.92 34.26; 5.72 6.92 34.26; 1.90 1.42 34.25; 5.69 1.42 34.25; 3.80 8.22 34.35; 7.59 5.53 34.25; 7.59 2.32 34.25; 3.80 0.64 34.21; 7.59 8.68 34.33; 3.80 5.05 34.25; 1.56 10.85 32.69; 2.23 2.81 32.70; 5.36 2.81 32.70; 6.03 10.85 32.69; 7.59 4.19 32.33; 3.80 9.55 32.42; 0.00 9.51 32.41; 3.80 4.14 32.35; 6.04 8.17 32.06; 5.36 5.50 32.02; 2.24 5.50 32.02; 1.55 8.17 32.06; 5.70 1.47 30.47; 1.90 1.47 30.47; 5.69 6.84 30.47; 1.90 6.84 30.47; 7.59 2.82 30.46; 3.80 10.86 30.49; 3.80 7.71 30.48; 0.00 5.99 30.47; 3.80 3.29 30.46; 0.00 10.37 30.48; 5.35 5.51 28.91; 6.03 8.19 28.92; 1.56 8.19 28.92; 2.24 5.51 28.91; 3.80 9.51 28.60; 0.00 4.14 28.54; 3.80 4.16 28.55; 0.00 9.53 28.58; 2.23 2.82 28.22; 1.56 10.87 28.23; 6.04 10.87 28.23; 5.36 2.82 28.22; 1.90 6.84 26.67; 5.69 6.84 26.67; 1.89 1.47 26.67; 5.70 1.47 26.67; 3.80 8.18 26.69; 0.00 5.49 26.65; 0.00 2.34 26.66; 3.80 0.61 26.67; 0.00 8.67 26.67; 3.80 5.00 26.66; 1.56 0.13 25.11; 2.24 2.80 25.09; 5.35 2.80 25.09; 6.04 0.13 25.11; 0.00 4.18 24.72; 3.80 9.55 24.81; 0.00 9.52 24.77; 3.80 4.14 24.74; 6.02 8.18 24.44; 5.36 5.49 24.46; 2.24 5.49 24.46; 1.57 8.18 24.44; 5.68 1.53 22.90; 1.91 1.53 22.90; 5.70 6.79 22.90; 1.89 6.79 22.90; 0.00 2.84 22.81; 3.80 0.16 22.91; 3.80 7.69 22.88; 0.00 6.01 22.95; 3.80 3.29 22.82; 7.59 10.42 22.87; 5.37 5.45 21.37; 6.05 8.16 21.34; 1.54 8.16 21.34; 2.22 5.45 21.37; 3.80 9.39 21.11; 7.59 4.10 20.75; 3.80 4.22 20.82; 7.59 9.45 21.03; 2.25 2.83 20.48; 1.61 10.83 20.65; 5.98 10.83 20.65; 5.34 2.83 20.48; 1.93 6.82 19.09; 5.66 6.82 19.09; 1.82 1.34 19.16; 5.77 1.34 19.16; 3.80 8.35 19.13; 0.00 5.62 19.12; 7.59 2.21 19.07; 3.80 0.87 18.85; 7.59 8.85 19.10; 3.80 5.30 19.10; 1.49 0.19 17.45; 6.10 0.19 17.45; 3.80 9.73 17.24; 7.59 9.43 17.17; 5.90 8.18 17.15; 1.69 8.18 17.15; 3.80 9.57 6.00; 1.90 0.17 7.19; 3.80 9.57 8.57; 1.90 8.24 9.90; 3.80 9.57 11.22; 1.90 8.23 12.58; 3.80 9.58 13.97; 1.89 8.18 15.14; 0.00 9.57 6.00; 5.69 0.17 7.19; 0.00 9.57 8.57; 5.69 8.24 9.90; 7.59 9.57 11.22; 5.69 8.23 12.58; 7.59 9.56 13.95; 5.70 8.18 15.14; 3.80 1.51 6.00; 1.90 2.86 7.19; 3.80 1.52 8.57; 1.90 0.17 9.93; 3.80 1.51 11.23; 1.90 0.18 12.64; 3.80 1.53 13.98; 1.84 0.23 15.23; 0.00 1.51 6.00; 5.69 2.86 7.19; 0.00 1.52 8.57; 5.69 0.17 9.93; 7.59 1.51 11.21; 5.69 0.18 12.64; 0.00 1.56 13.91; 5.76 0.23 15.23; 3.80 4.20 6.00; 1.90 5.54 7.19; 3.80 4.20 8.57; 1.90 2.85 9.93; 3.80 4.20 11.21; 1.90 2.86 12.57; 3.80 4.20 13.95; 1.89 2.89 15.15; 0.00 4.20 6.00; 5.69 5.54 7.19; 0.00 4.20 8.57; 5.69 2.85 9.93; 7.59 4.20 11.21; 5.69 2.86 12.57; 0.00 4.21 13.94; 5.70 2.89 15.15; 3.80 6.88 6.00; 1.90 8.23 7.19; 3.80 6.89 8.57; 1.90 5.55 9.93; 3.80 6.90 11.21; 1.90 5.55 12.56; 3.80 6.87 13.93; 1.90 5.52 15.14; 0.00 6.88 6.00; 5.69 8.23 7.19; 0.00 6.89 8.57; 5.69 5.55 9.93; 7.59 6.90 11.20; 5.69 5.55 12.56; 0.00 6.87 13.91; 5.69 5.52 15.14"}, "run_times": ["structure search with the learned potential PET-MAD and D3 (196 atoms): 402 s on 16 vCPUs (AMD EPYC).", "r²SCAN+rVV10 relaxation of the stack in our DFT code, with no result: 341 s on 16 vCPUs (AMD EPYC).", "r²SCAN+rVV10 relaxation of the stack in our DFT code (196 atoms): 1,115 s on 32 vCPUs (AMD EPYC).", "r²SCAN+rVV10 gating of the stack with frozen ions in our DFT code (196 atoms): 1,082 s on 60 vCPUs (Intel Xeon).", "r²SCAN+rVV10 gating of the stack with relaxed ions in our DFT code (196 atoms): 7,099 s on 60 vCPUs (Intel Xeon).", "r²SCAN+rVV10 dielectric response of the bulk crystal in our DFT code (22 atoms): 177 s on 16 vCPUs (AMD EPYC)."]}